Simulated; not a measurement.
{"formula": "DyGaO3", "space_group": "Pnma", "property": "electronic permittivity and Born charges", "method": {"name": "HSE06 perturbation theory, with the ions held, on the structure from r²SCAN", "program": "our DFT code", "known_error": "In our tests of HSE06 on 19 crystals without moments, the electronic permittivity was typically 2% from the measured one, and at worst 35% too low, but no tested crystal had 4f in the core."}, "notes": ["The indices and the reflectance, at normal incidence, hold well below the gap and above the vibrations, and the polarisability is by Clausius and Mossotti's relation. A single permittivity is a mean over directions, and the single index and the reflectance follow from the mean electronic permittivity. The principal indices are listed lowest first, and the birefringence is their spread.", "Tensors have x along a and y in the plane of a and b, and a Born tensor is that of the atom at its site's listed position, with a row for each direction of the field. An element's sites are numbered in the structure's order.", "The structure's stability wasn't tested in HSE06.", "The remaining notes are on the crystal's structure and ground state.", "Dy is calculated as trivalent, with its 4f electrons held in the core, so their moment and levels are left out. Its PAW file is pslibrary's, regenerated with an added f projector that was set by agreement with VASP.", "The gap in r²SCAN is usually too narrow, but the 4f levels that are left out, above all Pr's and Tb's, can really lie inside a wide gap, and make the real one narrower still."], "caution": "Some of these results are doubtful; see the notes after them.", "values": {"electronic_permittivity": 4.03, "refractive_index": 2.01, "principal_refractive_indices": [1.989, 2.016, 2.018], "birefringence": 0.029, "reflectance_below_the_gap": 0.112, "electronic_polarisability_Å3_per_formula_unit": 6.56, "electronic_permittivity_tensor": [[4.06, 0, 0], [0, 3.96, 0], [0, 0, 4.07]], "born_charges_e": [{"site": "Dy", "mean": 3.83, "tensor": [[3.9, 0, 0.07], [0, 3.63, 0], [0.2, 0, 3.96]]}, {"site": "Ga", "mean": 3.33, "tensor": [[3.39, -0.08, 0.09], [-0.04, 3.32, 0.01], [0.13, 0.1, 3.28]]}, {"site": "O1", "mean": -2.39, "tensor": [[-2.13, 0, -0.36], [0, -2.56, 0], [-0.35, 0, -2.48]]}, {"site": "O2", "mean": -2.38, "tensor": [[-2.58, 0.12, 0.16], [0.14, -2.19, -0.1], [0.14, -0.13, -2.38]]}]}, "structure": {"cell": {"a": 5.532, "b": 7.537, "c": 5.244}, "sites": [["Dy", "4c", 0.0678, 0.25, 0.4814], ["Ga", "4a", 0, 0, 0], ["O", "4c", 0.4657, 0.25, 0.6061], ["O", "8d", 0.1969, 0.5545, 0.6953]], "relaxed_in": "r²SCAN", "starting_structure": "a calculated one from the Materials Project"}, "ground_state": {"method": "r²SCAN", "program": "our DFT code", "energy_above_hull_meV_per_atom": 25, "magnetic_order_without_4f_moments": "none"}, "notes_on_the_results": {"notes": ["The field's k-mesh was a little too coarse. So HSE06's response is corrected by two thirds of the change that r²SCAN shows from that mesh to a converged one, since HSE06's electronic permittivity changed by about that share in our tests. Uncorrected, the mean electronic permittivity is 4.02."]}, "run_times": {"this_property": ["Our DFT code, HSE06 single point (20 atoms, 18 k-points): 47 s on 16 vCPUs (Intel Xeon).", "Our DFT code, HSE06 DFPT permittivity and Born charges with their ground state (20 atoms, 18 k-points): 8.5 min on 16 vCPUs (Intel Xeon).", "Our DFT code, r²SCAN DFPT permittivity and Born charges with their ground state, 2 runs (20 atoms): 38 s (18 k-points) and 2.0 min (54 k-points, 96-point k-mesh for the field's response in a reduced basis) on 16 vCPUs (AMD EPYC).", "Together these used 3.2 vCPU-hours."]}}